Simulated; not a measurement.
{"material": "amorphous SiO₂/largely crystalline HfO₂ with an oxide layer of 50% Ca and 50% La, at 3.6×10¹⁴ cations/cm²", "family": "thinner and thicker dipole layers between amorphous silica and largely crystalline hafnia", "design": {"dopant": "Ca", "codopant": "La", "share": 50, "cations": 4}, "added_cations_1e14_per_cm2": {"Ca": 1.81, "La": 1.81}, "method": "Learned potentials made this structure. NEP89 quenched the two films, and PET-MAD relaxed them, and then, with every mass set to 25 u, melted the middle of the stack at 5000 K, held it at 3200 K for 4.5 ps, cooled it to 1400 K in 9 ps and then to 100 K, and relaxed it. r²SCAN at 500 eV (PAW, Γ point, dipole correction) then relaxed it for up to 12 steps, towards 0.12 eV/Å. Atoms tagged 0 stayed where the potentials put them, and those tagged 2 moved as one body. The undoped stacks' and crystalline oxides' values were calculated beforehand in the DFT code, with the same PAW files. A threshold shift is the vacuum step of a blank, which is the same stack with a layer of HfO₂, less this stack's. The blank's layer has as many cations as this one. What HSE06 adds to the blank is taken from a blank with eight. No cell was tested for whether bonds still join the silica to the hafnia.", "check_against_measurements": "At this dose the method failed its check. With La, Al and Y, mean shifts from the blank were 0.165 V off, where predicting no shift gives 0.166, though the three came out in the measured order. From the stack with no layer, which wasn't the check's zero, they were 0.05 V off. The measured values were interpolated or scaled from other doses, and the other elements and quantities are unchecked at this one. No measured shift was compared for Ca. Measured with La alone, in other stacks: −55 mV for each 10¹⁴/cm² (Suarez-Segovia et al., IEEE Electron Device Letters), and −0.35 V from a cap of unknown dose (Sato et al., VLSI Symposium 2008).", "limits": "There is no silicon channel, gate metal or fixed charge, and the layer was put at the interface by hand. The potentials have no explicit long-range electrostatics. PET-MAD's energies favour large dipoles more than r²SCAN's do, so it probably exaggerates differences between layers. The slab's free faces can set its gap. The melt's height is fixed by an assumed volume for each oxide, which the added thickness mostly repeats.", "note": "This is one small glass. Its step scatters from glass to glass by 0.6 to 1.2 V, depending on the layer, so only the mean of many is a prediction. A state's shares are as the DFT code divides it among the atoms, and another division would give other shares.", "zero_of_the_shifts": "The blank only adds HfO₂ to HfO₂, which should shift nothing, yet its vacuum step lies 0.21 ± 0.05 V from that of the stack with no layer, for an unknown cause. So the zero of these shifts is unsure by about that much, and those from the blank were mostly more negative than the measured ones.", "threshold_shift_of_all_cells_V": {"mean": -0.35, "standard_error": 0.078, "cells": 127, "mean_from_the_stack_with_no_layer": -0.136}, "r2SCAN": {"vacuum_step_hafnia_less_silica_eV": -1.008, "slab_gap_eV": 4.127, "highest_filled_state_shares": {"O": 0.97, "Si": 0.0, "Hf": 0.03, "La": 0.0, "Ca": 0.0}, "lowest_empty_state_shares": {"O": 0.31, "Si": 0.0, "Hf": 0.28, "La": 0.41, "Ca": 0.0}, "threshold_shift_V": 0.247, "largest_force_left_eV_per_angstrom": 0.098, "dopants": {"Ca": {"effective_coordination_number": 5.51, "oxygen_bond_angstrom": 2.363, "share_of_its_oxygens_on_Si": 0.64, "share_of_its_oxygens_on_Hf": 0.64}, "La": {"effective_coordination_number": 5.21, "oxygen_bond_angstrom": 2.437, "share_of_its_oxygens_on_Si": 0.42, "share_of_its_oxygens_on_Hf": 0.83}}, "Si_O_Si_bridges": 41, "oxygens_on_one_Si": 14, "O_O_bonds": 0}, "structure_from_the_learned_potentials": {"cell_angstrom": [10.5, 10.5, 28.0], "elements": "O Si O O O Si Si Si Si O O Si O O Si O O Si O O O Si O O O O O Si Si Si O O O O O Si O Si O Si O O O Si Si O O O Si Si O O Si O Si O O O O O O Si O O Si O O O O O O Si Hf O O Hf O Hf O Hf O O Hf O Hf O O O O O Hf Hf Hf O O Hf O O O Hf O Hf O Hf O O O O Hf Hf Hf Hf O Hf O O O Hf O O O O O Hf O Hf O O O O Hf O O O O Hf O O O O O Hf O O La Ca Ca O La O O O O", "tags": "000101101000011110101101111000110100010111000001100111101000011001010111222211211122221111112221221122221111221112222112212122111112211121222211111111111", "positions_angstrom": [[9.705, 2.914, 5.404], [5.353, 4.503, 6.815], [2.316, 9.972, 5.929], [6.462, 3.607, 10.769], [0.91, 6.389, 7.745], [9.8, 6.44, 11.999], [2.395, 10.196, 11.873], [0.956, 6.766, 6.146], [2.07, 7.322, 11.81], [6.154, 0.969, 8.011], [7.594, 1.298, 5.842], [10.492, 2.656, 8.555], [0.578, 3.699, 7.459], [7.41, 8.454, 10.548], [4.447, 2.082, 11.542], [1.888, 7.306, 10.203], [2.147, 10.162, 10.284], [9.18, 1.547, 6.181], [5.388, 9.915, 10.008], [6.654, 5.392, 6.436], [1.437, 2.967, 11.654], [3.879, 10.474, 17.825], [1.204, 1.643, 8.933], [9.437, 1.741, 12.21], [8.73, 6.402, 13.207], [5.678, 1.928, 12.582], [10.468, 4.97, 11.864], [7.882, 5.614, 7.441], [3.874, 9.891, 6.466], [2.011, 6.292, 8.931], [9.056, 9.828, 13.16], [6.462, 6.166, 10.171], [5.508, 2.968, 6.298], [2.87, 6.001, 12.34], [10.183, 0.298, 5.831], [0.75, 9.684, 6.395], [4.953, 0.424, 5.763], [7.748, 7.108, 9.755], [9.308, 1.839, 7.78], [3.828, 4.766, 12.811], [10.072, 10.37, 10.407], [3.814, 3.559, 11.754], [0.666, 5.363, 5.323], [6.073, 1.426, 6.445], [3.725, 6.947, 6.628], [9.153, 5.271, 6.597], [5.13, 4.514, 8.436], [1.791, 4.86, 9.726], [0.762, 4.1, 10.748], [10.303, 4.247, 6.138], [4.221, 5.457, 6.171], [10.049, 3.452, 9.869], [0.868, 0.08, 9.399], [7.622, 0.387, 11.179], [6.334, 4.613, 9.569], [3.804, 10.355, 8.03], [9.667, 7.971, 16.147], [2.442, 7.147, 5.692], [4.506, 8.368, 6.391], [0.769, 9.697, 8.028], [0.193, 8.203, 5.929], [6.526, 9.7, 11.111], [5.893, 9.328, 12.528], [7.91, 7.113, 8.092], [4.909, 0.551, 8.98], [2.844, 8.674, 12.295], [7.689, 4.542, 8.663], [4.454, 1.785, 9.939], [3.37, 6.848, 8.224], [3.553, 0.807, 12.202], [9.121, 6.666, 10.526], [9.152, 0.206, 11.761], [0.947, 6.516, 22.239], [0.938, 2.514, 20.671], [0.946, 5.039, 20.855], [4.444, 1.262, 22.251], [4.983, 7.168, 18.06], [0.74, 2.052, 13.214], [2.696, 5.366, 22.671], [10.363, 7.753, 18.007], [5.268, 0.688, 18.309], [7.252, 0.804, 14.924], [6.194, 3.925, 21.145], [6.196, 0.114, 22.677], [0.943, 1.259, 22.251], [7.942, 10.293, 20.857], [4.44, 9.561, 16.543], [4.285, 4.5, 16.854], [1.445, 6.618, 17.76], [1.123, 3.276, 17.01], [6.547, 1.246, 16.851], [5.348, 5.099, 15.179], [7.945, 6.515, 22.242], [4.441, 7.763, 20.663], [0.944, 10.294, 20.849], [8.538, 6.308, 15.343], [2.693, 2.556, 22.625], [7.94, 2.515, 20.665], [5.358, 5.266, 13.036], [8.081, 4.802, 18.275], [6.197, 7.805, 22.619], [7.944, 1.264, 22.249], [4.446, 10.29, 20.862], [2.694, 3.924, 21.149], [10.049, 9.458, 18.93], [2.869, 1.195, 17.3], [2.125, 2.002, 14.631], [7.272, 4.743, 14.744], [6.194, 9.177, 21.147], [9.694, 9.18, 21.135], [5.927, 8.129, 16.617], [3.12, 2.799, 16.065], [2.795, 9.792, 18.866], [4.445, 6.51, 22.246], [2.688, 7.808, 22.616], [9.687, 2.56, 22.627], [7.94, 7.765, 20.656], [0.835, 4.849, 18.376], [9.52, 6.194, 18.836], [9.696, 5.37, 22.669], [4.444, 5.039, 20.856], [7.803, 2.863, 17.163], [9.695, 7.81, 22.606], [4.465, 5.406, 18.642], [4.441, 2.511, 20.666], [2.693, 9.176, 21.141], [0.547, 7.404, 12.392], [1.12, 0.156, 12.728], [9.716, 3.677, 18.96], [6.192, 4.471, 18.999], [9.71, 2.808, 16.251], [9.696, 0.116, 22.667], [6.195, 5.364, 22.67], [7.241, 6.244, 16.952], [7.418, 8.076, 14.946], [8.59, 9.817, 15.196], [2.69, 0.113, 22.67], [2.683, 4.4, 19.051], [7.944, 5.042, 20.854], [0.947, 7.764, 20.653], [6.192, 2.556, 22.62], [9.693, 3.927, 21.15], [4.995, 2.03, 15.786], [9.827, 3.054, 14.356], [7.591, 3.182, 12.702], [5.081, 0.328, 14.032], [6.454, 7.263, 12.941], [7.25, 9.748, 16.928], [0.873, 0.843, 18.633], [9.523, 4.939, 16.57], [9.796, 0.779, 16.317], [5.111, 7.001, 15.131], [3.555, 4.296, 14.375]]}, "structure_after_r2SCAN": {"cell_angstrom": [10.5, 10.5, 28.0], "elements": "O Si O O O Si Si Si Si O O Si O O Si O O Si O O O Si O O O O O Si Si Si O O O O O Si O Si O Si O O O Si Si O O O Si Si O O Si O Si O O O O O O Si O O Si O O O O O O Si Hf O O Hf O Hf O Hf O O Hf O Hf O O O O O Hf Hf Hf O O Hf O O O Hf O Hf O Hf O O O O Hf Hf Hf Hf O Hf O O O Hf O O O O O Hf O Hf O O O O Hf O O O O Hf O O O O O Hf O O La Ca Ca O La O O O O", "tags": "000101101000011110101101111000110100010111000001100111101000011001010111222211211122221111112221221122221111221112222112212122111112211121222211111111111", "positions_angstrom": [[9.705, 2.914, 5.404], [5.353, 4.503, 6.815], [2.316, 9.972, 5.929], [6.49, 3.608, 10.758], [0.91, 6.389, 7.745], [9.876, 6.503, 11.894], [2.438, 10.217, 11.835], [0.956, 6.766, 6.146], [2.099, 7.38, 11.759], [6.154, 0.969, 8.011], [7.594, 1.298, 5.842], [10.492, 2.656, 8.555], [0.578, 3.699, 7.459], [7.424, 8.46, 10.569], [4.458, 2.13, 11.493], [1.849, 7.333, 10.163], [2.168, 10.163, 10.253], [9.18, 1.547, 6.181], [5.399, 9.913, 9.994], [6.654, 5.392, 6.436], [1.473, 2.961, 11.577], [4.039, 10.57, 17.542], [1.204, 1.643, 8.933], [9.498, 1.77, 12.131], [8.767, 6.464, 13.052], [5.661, 1.985, 12.558], [10.577, 5.05, 11.797], [7.882, 5.614, 7.441], [3.874, 9.891, 6.466], [2.011, 6.292, 8.931], [9.106, 9.859, 13.029], [6.501, 6.174, 10.168], [5.508, 2.968, 6.298], [2.89, 6.05, 12.242], [10.183, 0.298, 5.831], [0.75, 9.684, 6.395], [4.953, 0.424, 5.763], [7.773, 7.131, 9.741], [9.308, 1.839, 7.78], [3.87, 4.834, 12.682], [10.082, 10.375, 10.343], [3.83, 3.617, 11.646], [0.666, 5.363, 5.323], [6.073, 1.426, 6.445], [3.725, 6.947, 6.628], [9.153, 5.271, 6.597], [5.13, 4.514, 8.436], [1.852, 4.851, 9.686], [0.808, 4.117, 10.702], [10.303, 4.247, 6.138], [4.221, 5.457, 6.171], [10.066, 3.492, 9.847], [0.89, 0.083, 9.378], [7.641, 0.448, 11.086], [6.341, 4.616, 9.569], [3.804, 10.355, 8.03], [9.862, 8.097, 15.905], [2.442, 7.147, 5.692], [4.506, 8.368, 6.391], [0.769, 9.697, 8.028], [0.193, 8.203, 5.929], [6.558, 9.751, 11.084], [5.947, 9.419, 12.513], [7.91, 7.113, 8.092], [4.909, 0.551, 8.98], [2.917, 8.702, 12.236], [7.689, 4.542, 8.663], [4.464, 1.806, 9.898], [3.37, 6.848, 8.224], [3.574, 0.846, 12.134], [9.195, 6.716, 10.427], [9.172, 0.256, 11.666], [1.126, 6.564, 21.929], [1.118, 2.562, 20.361], [1.126, 5.087, 20.545], [4.624, 1.31, 21.941], [5.138, 7.333, 17.801], [0.813, 2.066, 13.152], [2.876, 5.413, 22.361], [10.63, 7.853, 17.728], [5.421, 0.762, 18.053], [7.403, 0.978, 14.738], [6.373, 3.973, 20.835], [6.376, 0.162, 22.367], [1.122, 1.307, 21.941], [8.122, 10.34, 20.547], [4.594, 9.714, 16.221], [4.418, 4.663, 16.654], [1.701, 6.691, 17.477], [1.287, 3.378, 16.808], [6.7, 1.425, 16.639], [5.434, 5.238, 14.987], [8.124, 6.563, 21.932], [4.62, 7.811, 20.353], [1.124, 10.342, 20.539], [8.687, 6.442, 15.161], [2.873, 2.604, 22.315], [8.119, 2.563, 20.355], [5.4, 5.337, 12.872], [8.24, 4.975, 18.064], [6.376, 7.853, 22.309], [8.123, 1.312, 21.939], [4.625, 10.338, 20.552], [2.874, 3.971, 20.839], [10.216, 9.539, 18.641], [3.029, 1.297, 17.058], [2.292, 2.105, 14.46], [7.355, 4.88, 14.612], [6.374, 9.225, 20.837], [9.873, 9.228, 20.825], [6.103, 8.26, 16.376], [3.246, 2.962, 15.893], [2.96, 9.836, 18.549], [4.624, 6.558, 21.936], [2.868, 7.856, 22.306], [9.866, 2.607, 22.317], [8.12, 7.813, 20.346], [1.029, 4.972, 18.153], [9.764, 6.337, 18.578], [9.875, 5.418, 22.359], [4.623, 5.087, 20.546], [7.95, 3.034, 16.967], [9.874, 7.858, 22.296], [4.611, 5.582, 18.418], [4.62, 2.559, 20.356], [2.872, 9.224, 20.831], [0.585, 7.488, 12.354], [1.173, 0.153, 12.712], [9.883, 3.794, 18.678], [6.344, 4.636, 18.719], [9.847, 2.964, 16.098], [9.875, 0.163, 22.357], [6.374, 5.412, 22.36], [7.437, 6.444, 16.79], [7.575, 8.199, 14.772], [8.73, 9.932, 15.058], [2.869, 0.161, 22.36], [2.872, 4.472, 18.779], [8.123, 5.09, 20.544], [1.126, 7.812, 20.342], [6.371, 2.604, 22.31], [9.872, 3.975, 20.84], [5.15, 2.22, 15.619], [9.948, 3.181, 14.207], [7.619, 3.136, 12.714], [5.071, 0.383, 13.995], [6.533, 7.333, 12.806], [7.395, 9.9, 16.716], [1.04, 0.934, 18.344], [9.691, 5.082, 16.345], [9.972, 0.918, 16.119], [5.262, 7.144, 14.906], [3.601, 4.417, 14.25]]}, "run_times": ["melt and quench of 2 cells with the learned potential PET-MAD, 64 runs (153 atoms): 2,078 to 5,791 s each on 4 vCPUs (AMD EPYC, Intel Xeon).", "r²SCAN relaxation, 127 runs (153 atoms): 92 to 796 s each on 16 vCPUs (AMD EPYC, Intel Xeon).", "HSE06 single point, 4 runs (153 atoms): 467 to 1,190 s each on 16 vCPUs (AMD EPYC, Intel Xeon)."]}